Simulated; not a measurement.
{"formula": "Ba2TbSbO6", "space_group": "Fm-3m", "property": "dielectric response", "method": {"name": "r²SCAN perturbation theory, at 0 K", "program": "our DFT code", "known_error": "In our tests against measurements, in r²SCAN, electronic permittivities of main-group and closed-shell compounds were typically 4% too high (65 crystals), and static ones from 20 to 40 were 16% off (20, mostly measured at room temperature); in oxides with 4f in the core, three electronic ones were within 7% and four static ones under 30 were 1 to 22% off."}, "notes": ["The indices and the reflectance, at normal incidence, hold well below the gap and above the vibrations, and the polarisability is by Clausius and Mossotti's relation.", "Tensors have x along a and y in the plane of a and b, and a Born tensor is that of the atom at its site's listed position, with a row for each direction of the field.", "The listed frequencies are harmonic, at Γ and transverse, with each degenerate set given once, and a negative one is imaginary. Stability away from Γ wasn't calculated.", "The values leave out spin–orbit coupling.", "The remaining notes are on the crystal's structure and ground state.", "Tb is calculated as trivalent, with its 4f electrons held in the core, so their moment and levels are left out. Its PAW file is pslibrary's, regenerated with an added f projector that was set by agreement with VASP.", "Tb's filled 4f level can really lie above the anions' bands, and narrow the gap greatly.", "The gap in r²SCAN is usually too narrow, unless a real 4f level lies inside it.", "The ground state's values with spin–orbit coupling are our DFT code's without it, plus the changes that VASP finds in r²SCAN, since our DFT code can't add it with our PAW files that hold 4f electrons in the core."], "caution": "Some of these results are doubtful; see the notes after them.", "structure": {"cell": {"a": 8.458}, "sites": [["Ba", "8c", 0.25, 0.25, 0.25], ["Tb", "4a", 0, 0, 0], ["Sb", "4b", 0.5, 0.5, 0.5], ["O", "24e", 0.2646, 0, 0]], "relaxed_in": "r²SCAN", "starting_structure": "a measured one from the Crystallography Open Database"}, "values": {"static_permittivity": 22.7, "electronic_permittivity": 3.98, "ionic_permittivity": 18.7, "refractive_index": 1.99, "principal_refractive_indices": [1.995, 1.995, 1.995], "birefringence": 0.0, "reflectance_below_the_gap": 0.11, "electronic_polarisability_Å3_per_formula_unit": 18.0, "static_permittivity_tensor": [[22.7, 0, 0], [0, 22.7, 0], [0, 0, 22.7]], "electronic_permittivity_tensor": [[3.98, 0, 0], [0, 3.98, 0], [0, 0, 3.98]], "born_charges_e": [{"site": "Ba", "mean": 2.72}, {"site": "Tb", "mean": 4.3}, {"site": "Sb", "mean": 4.93}, {"site": "O", "mean": -2.44, "tensor": [[-3.39, 0, 0], [0, -1.97, 0], [0, 0, -1.97]]}], "infrared_active_frequencies_cm-1": [104, 190, 321, 616], "permittivity_that_each_adds": [9.61, 5.66, 2.53, 0.92], "other_optical_frequencies_cm-1": [-29, 99, 233, 370, 581, 764], "highest_polar_longitudinal_frequency_cm-1": 713}, "ground_state": {"method": "r²SCAN", "program": "our DFT code", "energy_above_hull_meV_per_atom": 0, "magnetic_order_without_4f_moments": "none"}, "notes_on_the_results": {"notes": ["Of the 18.7 that the ions add to the mean permittivity, 9.61 comes from the vibration at 104 cm⁻¹ (kinetic energy 57% Ba, 18% O, 13% Sb and 12% Tb), 5.66 from that at 190 cm⁻¹ (60% Tb and 30% O) and 2.53 from that at 321 cm⁻¹ (54% Sb and 43% O).", "The lowest optical vibration's kinetic energy is 100% O, and the highest one's 100% O.", "The lowest frequency is too near zero to tell whether the crystal would distort, since for such a vibration a real one under 32 cm⁻¹ can't be told from an imaginary one.", "The structure's symmetry forbids piezoelectricity."]}, "run_times": {"this_property": ["Our DFT code, r²SCAN DFPT Γ-point phonons, permittivity and Born charges with their ground state (10 atoms, 4×4×4 k-mesh, 4×4×4 k-mesh for the field's response in a reduced basis, 8×8×8 k-mesh for the sum of the electric susceptibility): 2.5 min on 4 vCPUs (AMD EPYC)."]}}